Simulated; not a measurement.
{"formula": "CuGaO2", "space_group": "R-3m", "property": "point defect", "of": {"defect": "interstitial Ga"}, "method": {"name": "r²SCAN supercell at one k-point, searched from several starting structures in PBEsol, relaxed in VASP, given its energies by single points in our DFT code, corrected for its size, and set against HSE06's band edges", "program": "VASP 6.6.1 for the supercells' structures, with our DFT code for their energies, our DFT code for the band edges and the permittivity, and pydefect 0.10.1 for the correction", "known_error": "This sort of defect wasn't checked systematically, but donors' levels deeper than 0.1 eV were 0.4 eV from measured ones on average, and anion vacancies' 0.6 eV; formation energies were 0.5 eV off for Schottky and Frenkel pairs, nearly all in halides, and a like calculation of neutral oxygen vacancies was 0.8 eV off. All those tests but the oxygen vacancies' had VASP's energies for the supercells, and not our DFT code's. The cells weren't relaxed again in our DFT code, which would usually change the energies only slightly. A capture's relaxation and emission peak are more sensitive to that."}, "notes": ["Charges from +3 to +1 were calculated, in a supercell of 80 atoms whose images lie 10.3 Å apart. There, at one mean-value k-point, away from Γ, VASP relaxed nine defect structures with PBEsol, and then, with r²SCAN, the best at each charge that the defect held. A relaxation stops, often at its first step in the second functional, once it is predicted to gain under 4 meV more in the first or 8 meV in the second, and that gain is counted. One that runs out of steps may have up to 50 meV left. The size correction (after Kumagai and Oba) uses a static permittivity of 6.9 to 11.3 by axis.", "O₂ is taken as no richer than at 1000 K and 1 bar, and all else is at 0 K.", "The remaining notes are on the crystal's structure and ground state.", "r²SCAN puts Cu's and Ag's filled d levels too high, so such a compound's gap is typically 0.8 to 1.5 eV too narrow, and can close."], "caution": "Some of these results are doubtful; see the notes after them.", "structure": {"cell": {"a": 2.966, "c": 17.149}, "sites": [["Cu", "3a", 0, 0, 0], ["Ga", "3b", 0, 0, 0.5], ["O", "6c", 0, 0, 0.1079]], "relaxed_in": "r²SCAN", "starting_structure": "a calculated one from the Materials Project"}, "values": {"host_band_gap_eV": 2.45, "stable_charges": [3, 2, 1, 0], "further_charges_may_be_stable": true, "transition_levels": [{"charges": "+3/+2", "above_valence_band_eV": 0.19, "below_conduction_band_eV": 2.26}, {"charges": "+2/+1", "above_valence_band_eV": 0.84, "below_conduction_band_eV": 1.61}, {"charges": "+1/0", "above_valence_band_eV": null, "below_conduction_band_eV": null}], "formation_energy_with_fermi_level_at_valence_band_top_eV": {"+3": 2.9, "+2": 3.09, "+1": 3.93, "0": null}, "formation_energy_with_fermi_level_in_mid_gap_eV": 5.16, "growth_for_these_energies": {"favours_the_defect": "most", "chemical_potentials_from_elements_at_0_K_eV": {"Ga": -2.76}, "in_equilibrium_with": ["elemental Cu", "solid Ga₂O₃ from the Materials Project"]}, "opposite_growth": {"chemical_potentials_from_elements_at_0_K_eV": {"Ga": -3.05}, "in_equilibrium_with": ["solid CuO from the Materials Project", "solid Ga₂O₃ from the Materials Project"], "adds_to_formation_energy_eV": 0.3}, "unpaired_electrons": {"+3": 0, "+2": 1, "+1": 0}, "capture_of_a_carrier": {"charge_before": 2, "captures": "electron", "zero_phonon_line_eV": 1.61, "relaxation_energy_eV": 0.32, "mean_phonon_energy_meV": null, "huang_rhys_factor": null, "classical_barrier_to_nonradiative_capture_eV": null, "emission_peak_if_radiative_eV": 1.29, "emission_width_at_300_K_eV": 0.34}}, "ground_state": {"method": "r²SCAN", "program": "our DFT code", "energy_above_hull_meV_per_atom": 0, "magnetic_order": "none"}, "notes_on_the_results": {"notes": ["Aligned by the mean electrostatic potential, HSE06's valence-band top lies 0.83 eV below r²SCAN's, and its conduction-band bottom 0.31 eV above r²SCAN's, whose gap is 1.31 eV with the supercell's settings. Unless it is said below, a deep level stays put while those edges move, so its depth changes by that edge's shift.", "The formation energies and levels are from single points in our DFT code with r²SCAN, at the same k-point, on the structures that VASP relaxed: the perfect cell's and the defect's at charges of +3, +2 and +1. The elements' energies are our DFT code's too, as the chemical potentials are. The structures, the spins, the orbitals that decide which states count, the band masses and the relaxation that follows a capture are VASP's. So are r²SCAN's own gap and band edges above.", "The level (+1/0) isn't settled: at a charge of 0, its electron might trap itself in so polar a crystal, and no distortion that would trap it was calculated. It isn't known whether the defect can turn negative.", "At a charge of +3, it has 3 O at 1.98 Å and 3 Cu at 2.30 Å. At a charge of +2, with one unpaired electron and 63% of the atoms' spin on one Ga and three Cu, it has 3 O at 2.16 Å and 3 Cu at 2.30 Å. At a charge of +1, it has 4 O at 2.20 to 2.60 Å and 3 Cu at 2.28 to 2.36 Å, and one Cu atom has moved 0.9 Å away from it.", "From its element at 0 K, whatever else that would form, it costs 2.76 eV less.", "At a charge of +2 the defect can capture an electron from the conduction-band bottom, which frees 1.61 eV. The atoms then move, and give 0.32 eV to phonons, so the emission peaks at 1.29 eV. Of that relaxation, 0.12 eV is the correction for the cell's size, mostly for the ions' polarisation beyond it. The motion and its forces are only those within the cell. By the forces that set off that motion, the phonons' mean energy is 45 meV, and so the Huang–Rhys factor is 7.1. That makes the band 0.28 eV wide at half its height in the cold, and 0.34 eV at 300 K. The two states' parabolas cross 1.3 eV up, which is the classical barrier to capture without light. Any error in HSE06's gap passes into these energies. The atoms' path between the two charges isn't known, so the phonons' energy, the Huang–Rhys factor and the barrier can't be trusted. In our tests in GaN, this method's emission peaks were 0.15 to 0.9 eV too low.", "That near the valence-band top, and at so high a charge, (+3/+2) may not lie in the gap at all, given the error of the correction for the cell's size.", "These further numbers aren't settled. With a calculated band mass of 0.49 free-electron masses, a hydrogen-like model would bind the electron at a charge of 0 by roughly 0.072 eV.", "These numbers aren't settled, and are only for information. With the Fermi level at the valence-band top, the formation energy came out at 6.31 eV or less at a charge of 0. A bound isn't a run's energy, but that of the next charge with a weakly bound carrier added.", "The size correction reaches 2.2 eV, so the energy at a charge of +3 is less sure. The level (+3/+2) lies inside r²SCAN's own valence band, and would leave the gap if it moved with that edge to HSE06's. Each charge's spin was chosen in PBEsol, at a k-point that splits degenerate levels, so a higher one may be the true one. Only its likeliest places were calculated, so a lower one may have been missed. Only the nearest neighbours are listed, so longer bonds may be left out. HSE06 often makes so wide a gap too narrow, by a few tenths of an eV or, in the widest, by over 2 eV, so levels may lie further from one edge or both than is given, and one just inside the true gap may be missed. The edges' error also passes into the formation energies of charged states, and of those with a shallow or localised carrier."]}, "run_times": {"this_property": ["Our DFT code, r²SCAN single point, 5 runs: from 2 s (4 atoms, 256 k-points) to 1.9 min (81 atoms, 1 k-point, spin-polarised, charged cell) on 4 vCPUs, summing to 4.2 min.", "Our DFT code, HSE06 single point with band energies (4 atoms, 432 k-points, bands at 2 k-points): 19 s on 16 vCPUs (AMD EPYC).", "Our DFT code, r²SCAN single point with band energies (4 atoms, 400 k-points, bands at 4 k-points): 3 s on 4 vCPUs (AMD EPYC).", "Our DFT code, r²SCAN DFPT Γ-point phonons, permittivity and Born charges with their ground state (4 atoms, 432 k-points, further k-points of its own for the field's response): 21 s on 4 vCPUs (AMD EPYC).", "pydefect, finite-size charge corrections, 14 runs: 2 to 3 s each on 4 vCPUs (AMD EPYC), summing to 36 s.", "Its runs, timed or not, include those on the perfect crystal, and any on an element, but not those behind its hull of competing phases."]}}